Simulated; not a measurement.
{"formula": "Np2BrCl5", "space_group": "Pm", "property": "orbital make-up of the electronic states", "method": {"name": "r²SCAN+U (U = 1 eV on Np), with Löwdin's projections of the states", "program": "dft", "known_error": "We haven't tested it with a U on an f shell, and without a U another choice of orbitals often changes a share by 10 to 60% of itself, and typically moves a centre by 0.1 eV, or by 0.3 for an early metal's d and 0.7 for a metal's p."}, "notes": ["The DFT code projects the states on free atoms' orbitals, made orthogonal by Löwdin's method, and our own script averages over energy, so counts and shares are approximate.", "A shell's centre is the mean energy of the middle 80% of its filled states, over all its element's atoms, and its marks are the means around their 10% and 90% points. Its count includes its share of the bonds, so a formally empty shell has one too.", "Energies are from the valence-band top, and states are counted down to −12 eV, or −17 for Np 6d, Br 4p and Cl 3p. A shell may have gaps between its marks, so its centre is a mean and needn't be a level. Weight in a distant band can pull a mark far out, and the centre too.", "The U lowers the filled states of the shell that it acts on and raises the empty ones, so these figures depend on its size.", "In reality the 5f states of Np are much changed by spin–orbit coupling and by correlation, which are left out, so their figures are only a rough guide.", "The shares of the highest filled and the lowest empty state are means over any states that are degenerate with them. Those within 0.3 eV can differ, since a flatter band nearby can outweigh that state.", "The rest of the states lies in shells that aren't named, such as most elements' outer s, or in no orbital, as between the atoms. Most metals' empty p shells aren't projected on, so their neighbours' counts and shares take in part of that weight.", "The d shell of Np is wide enough to take in part of the neighbours' states, so its weight in the filled states can be too high.", "These states are calculated without spin–orbit coupling, which would split Br 4p.", "The remaining notes are on the crystal's structure and ground state.", "The ground state's moments on neptunium are the spins alone, without the orbital moments that spin–orbit coupling brings. The real moments on neptunium, and their order, may be quite different, or they may vanish.", "With spin–orbit coupling a gap in r²SCAN+U is usually too narrow, so it needn't be nearer the real one than the gap without.", "r²SCAN+U can choose the wrong magnetic order, or give one to a crystal that really has none."], "caution": "The crystal's structure or ground state is in some doubt; see the notes after the results.", "structure": {"cell": {"a": 7.449, "b": 4.32, "c": 7.586, "beta": 118.64}, "sites": [["Np", "1a", 0, 0, 0], ["Np", "1b", 0.3364, 0.5, 0.6686], ["Br", "1a", 0.389, 0, 0.4125], ["Cl", "1a", 0.0613, 0, 0.6372], ["Cl", "1a", 0.5804, 0, 0.9404], ["Cl", "1b", 0.2729, 0.5, 0.0176], ["Cl", "1b", 0.7627, 0.5, 0.7358], ["Cl", "1b", 0.977, 0.5, 0.2502]], "relaxed_in": "r²SCAN+U (U = 1 eV on Np)", "starting_structure": "a calculated one from the Open Quantum Materials Database"}, "values": {"filled_shells": {"Np 6d": {"electrons_per_atom": 1.6, "centre_eV": null, "lower_mark_eV": null, "upper_mark_eV": -2.2}, "Np 5f": {"electrons_per_atom": 4.2, "centre_eV": -0.35, "lower_mark_eV": -1.6, "upper_mark_eV": -0.1}, "Br 4p": {"electrons_per_atom": 5.3, "centre_eV": -2.41, "lower_mark_eV": -4.1, "upper_mark_eV": -1.6}, "Cl 3p": {"electrons_per_atom": 5.4, "centre_eV": -3.14, "lower_mark_eV": -4.5, "upper_mark_eV": -1.9}}, "shares_within_0.3_eV_of_the_valence_band_top_percent": {"Np 5f": 90, "Cl 3p": 7, "Br 4p": 2, "Np 6d": 1}, "shares_within_0.3_eV_of_the_conduction_band_bottom_percent": {"Np 5f": 93, "Np 6d": 5, "Cl 3p": 1, "the rest": 1}, "shares_of_the_highest_filled_state_percent": {"Np 5f": 82, "Cl 3p": 8, "Br 4p": 6, "Np 6d": 4}, "shares_of_the_lowest_empty_state_percent": {"Np 5f": 72, "Np 6d": 19, "Cl 3p": 2, "the rest": 7}, "other_spins_edge_below_the_valence_band_top_eV": 1.38, "other_spins_edge_above_the_conduction_band_bottom_eV": 0.74, "top_and_bottom_have_opposite_spins": false}, "ground_state": {"method": "r²SCAN+U", "program": "dft", "energy_above_hull_meV_per_atom": 3, "magnetic_order": "ferromagnetic"}, "notes_on_the_results": {"notes": ["Part of Np 6d lies far down, among the s bands, which pull its lower mark down to −15.1 eV, and can pull its centre too, which comes out at −5.45 eV, so neither is given as a value.", "The remaining notes are on the crystal's structure and ground state.", "An order of the f orbitals shifts atoms by up to 0.02 Å, which is averaged out in the structure that is given.", "The electrons with a U may settle in several states, and this is the lowest that a search found in this cell."]}, "run_times": {"this_property": ["r²SCAN+U single point with density of states (8 atoms, 96 k-points, 1,053-point k-mesh for the density of states, spin-polarised): 3.5 min on 16 vCPUs (Intel Xeon)."]}}